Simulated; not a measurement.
{"formula": "BaS2", "space_group": "C2/c", "property": "point defect", "of": {"defect": "Se on S's site"}, "method": {"name": "r²SCAN+rVV10 supercell at one k-point, searched from several starting structures in PBEsol, corrected for its size, and set against HSE06's band edges", "program": "VASP 6.6.1, with our DFT code for the band edges and the permittivity, and pydefect 0.10.1 for the correction", "known_error": "This sort of defect wasn't checked systematically, but donors' levels deeper than 0.1 eV were 0.4 eV from measured ones on average, and anion vacancies' 0.6 eV; formation energies were 0.5 eV off for Schottky and Frenkel pairs, nearly all in halides, and a like calculation of neutral oxygen vacancies was 0.8 eV off."}, "notes": ["Charges from +2 to −4 were calculated, in a supercell of 48 atoms whose images lie 9.5 Å apart. There, at one mean-value k-point, away from Γ, VASP relaxed 22 defect structures with PBEsol, and then, with r²SCAN+rVV10, the best at each charge that the defect held. A relaxation stops, often at its first step in the second functional, once it is predicted to gain under 4 meV more in the first or 8 meV in the second, and that gain is counted. One that runs out of steps may have up to 50 meV left. The size correction (after Kumagai and Oba) uses a static permittivity of 8.1 to 10.0 by axis.", "An electron that might trap itself beside it wasn't sought. Only the nearest neighbours are listed, so longer bonds may be left out.", "The remaining notes are on the crystal's structure and ground state.", "The gap in r²SCAN+rVV10 is typically 20 to 30% too narrow, by our tests."], "caution": "Some of these results are doubtful; see the notes after them.", "structure": {"cell": {"a": 9.302, "b": 4.739, "c": 9.03, "beta": 118.32}, "sites": [["Ba", "4e", 0, 0.1437, 0.25], ["S", "8f", 0.1612, 0.353, 0.0221]], "relaxed_in": "r²SCAN+rVV10", "starting_structure": "a measured one from the Crystallography Open Database"}, "values": {"stable_charges": null, "transition_levels": null, "formation_energy_with_fermi_level_at_valence_band_top_eV": null, "formation_energy_with_fermi_level_in_mid_gap_eV": null}, "ground_state": {"method": "r²SCAN+rVV10", "program": "our DFT code", "energy_above_hull_meV_per_atom": 6, "magnetic_order": "none"}, "notes_on_the_results": {"notes": ["The band edges are HSE06's, by our DFT code, 2.7 eV apart. Aligned by the mean electrostatic potential, HSE06's valence-band top lies 0.42 eV below r²SCAN+rVV10's, and its conduction-band bottom 0.36 eV above r²SCAN+rVV10's, whose gap is 1.92 eV with the supercell's settings. Unless it is said below, a deep level stays put while those edges move, so its depth changes by that edge's shift.", "The defect's levels aren't settled, since the search for a trapped hole found only one that has at most a quarter of its orbital on any one atom, and whose depth this method can't give.", "What follows is what came out all the same, and none of it is settled. As the Fermi level rises through the gap, the defect's charge goes from 0 to −4. (0/−4) lies 1.93 eV above the valence-band top and 0.77 eV below the conduction-band bottom. It takes more than one electron at once (negative U), and there the charge −1 lies 0.19 eV higher, −2 lies 0.39 eV higher and −3 lies 0.36 eV higher.", "At a charge of 0, it has 1 S at 2.30 Å, where S had 1 S at 2.11 Å. At a charge of −4, it has 1 S at 2.31 Å, where S had 1 S at 2.11 Å.", "Formation energy, not settled: 0.14 eV with the Fermi level in mid-gap (0.14 eV at the valence-band top and −2.96 eV at the conduction-band bottom), under the conditions of growth that favour the defect most, with chemical potentials, counted from the elements at 0 K, of −0.16 eV for Se and −0.19 eV for S, in equilibrium with solid BaS₃ from the Materials Project and solid BaSeS₂ from OQMD. Where the energy is below zero, the defect would form until it had moved the Fermi level. These energies put the crystal 6 meV per atom above its competing phases of other formulas, which is within the functional's error, so it is taken as level with them, which narrows the chemical potentials' range or fixes them.", "At a charge of −4 the defect can capture a hole from the valence-band top, which frees 1.57 eV. Its luminescence isn't settled, since its levels aren't, so these numbers are only for information. The atoms then move, by 10.6 amu^½ Å in mass-weighted distance, and give 0.12 eV to phonons, so the emission peaks at 1.45 eV. By the forces that set off that motion, the phonons' mean energy is 12 meV, and so the Huang–Rhys factor is 9.7. That makes the band 0.09 eV wide at half its height in the cold, and 0.18 eV at 300 K. The two states' parabolas cross 4.5 eV up, which is the classical barrier to capture without light. Any error in HSE06's gap passes into these energies. This capture is at the level (−3/−4), 1.57 eV above the valence-band top and 1.14 eV below the conduction-band bottom. That isn't among the levels above, since the state at a charge of −3 misses being stable by 0.36 eV where it comes nearest. In that state, with one unpaired electron and 95% of the atoms' spin on four S, it has 1 S at 2.30 Å, where S had 1 S at 2.11 Å.", "These further numbers aren't settled. At a charge of +1 the search for a trapped hole found one that is bound by 0.25 eV, but only 17% of it lies on its leading atom. The distortion that traps the hole costs 0.41 eV, so that its light would peak at 2.05 eV.", "The remaining notes are on the crystal's structure and ground state.", "Learned potentials relaxed some other structures of this formula and put them higher, and DFT didn't calculate them, so one may still be lower."]}, "run_times": {"this_property": ["Our DFT code, r²SCAN single point, 2 runs (6 atoms): 5 s (64 k-points) and 9 s (240 k-points) on 4 vCPUs (AMD EPYC).", "Our DFT code, r²SCAN single point with band energies, 3 runs (6 atoms): from 6 s (64 k-points, bands at 20 k-points) to 10 s (64 k-points, bands at 103 k-points) on 4 vCPUs (AMD EPYC), summing to 23 s.", "Our DFT code, HSE06 single point with band energies (6 atoms, 64 k-points, bands at 2 k-points): 34 s on 16 vCPUs (AMD EPYC).", "Our DFT code, r²SCAN DFPT Γ-point phonons, permittivity and Born charges with their ground state (6 atoms, 98 k-points, further k-points of its own for the field's response): 12 s on 16 vCPUs (AMD EPYC).", "pydefect, finite-size charge corrections, 37 runs: 2 to 4 s each on 4 vCPUs (AMD EPYC), summing to 90 s.", "Its runs, timed or not, include those on the perfect crystal, and any on an element, but not those behind its hull of competing phases."]}}